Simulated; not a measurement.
{"formula": "Cs2UF6", "space_group": "P-3m1", "property": "Bader charges", "method": {"name": "r²SCAN+U (U = 1 eV on uranium), with Bader's analysis of the density", "program": "our DFT code", "known_error": "In our tests on over 100 crystals, our DFT code's and VASP's mean charges of an element differed by 0.01 e in the median, and by about 0.3 e at most, in perchlorates, where our DFT code's match a calculation with all the electrons."}, "notes": ["A Bader charge is not an oxidation state: in a salt it's usually smaller, and in an alloy it also counts how the atoms share the space.", "Our own script averages the atoms' charges, and gives any maximum of the density on a bond between two like atoms of a non-metal or metalloid to those atoms.", "The values leave out spin–orbit coupling.", "The remaining notes are on the crystal's structure and ground state.", "The ground state's moments on uranium are the spins alone, without the orbital moments that spin–orbit coupling brings. The real moments on uranium, and their order, may be quite different, or they may vanish.", "In our tests on UO₂, CeO₂ and CeF₃, the gap in r²SCAN+U was about 1 to 3 eV too narrow (against the measured gaps in Chen and Kaltsoyannis, J. Phys. Chem. C 126, 11426, 2022; Lukens et al., Chemical Science, 2023; and Itoh et al., Journal of Luminescence, 2009).", "With spin–orbit coupling a gap in r²SCAN+U is usually too narrow, so it needn't be nearer the real one than the gap without.", "r²SCAN+U can choose the wrong magnetic order, or give one to a crystal that really has none."], "caution": "The crystal's structure or ground state is in some doubt; see the notes after the results.", "structure": {"cell": {"a": 6.613, "c": 5}, "sites": [["Cs", "2d", "1/3", "2/3", 0.2998], ["U", "1a", 0, 0, 0], ["F", "6i", 0.1601, 0.8399, 0.762]], "relaxed_in": "r²SCAN+U (U = 1 eV on uranium)", "starting_structure": "a calculated one from the Alexandria database"}, "values": {"mean_charges_e": {"Cs": 0.93, "U": 2.8, "F": -0.78}, "mean_basin_volumes_Å3": {"Cs": 34.8, "U": 17.2, "F": 17.1}}, "ground_state": {"method": "r²SCAN+U", "program": "our DFT code", "energy_above_hull_meV_per_atom": 43, "magnetic_order": "ferromagnetic", "kind_of_order_is_decided_in_this_method": false}, "repeats": [{"of": "Bader's analysis", "report": ["The program critic2 divided VASP's r²SCAN+U density of our DFT code's structure among the atoms by Bader's method.", "VASP can't search for the lowest filling of the f orbitals, so it was started from the one that our DFT code found, and kept that.", "Bader charges, in e, as each element's mean: Cs +0.93, U +2.81 and F −0.78."]}], "notes_on_the_results": {"notes": ["The remaining notes are on the crystal's structure and ground state.", "The crystal lies 43 meV per atom above another structure of this formula, one built by analogy with a form of Rb₂UF₆, in space group Cmcm.", "The magnetic order is undecided, since the lowest states are too close to rank with confidence."]}, "run_times": {"this_property": ["Our DFT code, r²SCAN+U single point with Bader charges (9 atoms, 288 k-points, spin-polarised): 51 s on 4 vCPUs (Intel Xeon)."]}}